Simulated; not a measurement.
{"formula": "KEr2CuSe4", "space_group": "Cmcm", "property": "band gap under pressure", "method": {"name": "r²SCAN, from cells of slightly less and more volume with the shape and atoms relaxed, at 0 K", "program": "our DFT code", "known_error": "In our tests of r²SCAN on nine mostly stiff crystals without moments, the gap's dE/d ln V was on average 1.0 eV from the measured one and its dE/dP 7 meV per GPa, though a soft crystal's error per GPa can be many times that; none of those tests used our PAW files with 4f in the core."}, "notes": ["With 4f held in the core, the band edges are those of the other electrons, and the real crystal may have a 4f level between them.", "The remaining notes are on the crystal's structure and ground state.", "Er is calculated as trivalent, with its 4f electrons held in the core, so their moment and levels are left out. Its PAW file is pslibrary's, regenerated with an added f projector that was set by agreement with VASP.", "r²SCAN puts Cu's and Ag's filled d levels too high, so such a compound's gap is typically 0.6 to 1.1 eV too narrow, and can close."], "values": {"gap_slope_with_pressure_meV_per_GPa": -38.2, "gap_slope_with_log_volume_eV": 1.93, "least_direct_gap_slope_with_log_volume_eV": 1.35, "hydrostatic_bulk_modulus_GPa": 50.6}, "structure": {"cell": {"a": 4.067, "b": 13.858, "c": 14.196}, "sites": [["K", "4c", 0, 0.1127, 0.25], ["Er", "8f", 0, 0.3657, 0.0648], ["Cu", "4c", 0, 0.8393, 0.25], ["Se", "4a", 0, 0, 0], ["Se", "4c", 0, 0.4356, 0.25], ["Se", "8f", 0, 0.265, 0.611]], "relaxed_in": "r²SCAN", "starting_structure": "a measured one from the Crystallography Open Database"}, "ground_state": {"method": "r²SCAN", "program": "our DFT code", "energy_above_hull_meV_per_atom": 0, "band_gap_eV": 1.14, "magnetic_order_without_4f_moments": "none"}, "notes_on_the_results": {"notes": ["With 2% less and more volume (steps of 0.02 in ln V), and the shape and atoms relaxed, the pressure changes by +1.06 and −0.97 GPa, which is a bulk modulus of 50.6 GPa. Each 1% of volume changes a by 0.27%, b by 0.42% and c by 0.31%.", "The r²SCAN gap changes by −38 meV when squeezed and by +39 meV when stretched, so dE/d ln V is 1.93 eV and dE/dP is −38.2 meV per GPa.", "The least direct gap changes by −26 meV when squeezed and by +28 meV when stretched, so its dE/d ln V is 1.35 eV and its dE/dP is −26.7 meV per GPa."]}, "run_times": {"this_property": ["Our DFT code, r²SCAN relaxation in a fixed cell, 6 runs (16 atoms, 96 k-points): from 20 s to 46 s (both of those: 4 steps) on 16 vCPUs, summing to 3.1 min.", "Our DFT code, r²SCAN single point with band energies (16 atoms, 24 k-points, bands at 32 k-points): 26 s on 4 vCPUs (AMD EPYC).", "Our DFT code, r²SCAN single point with band energies, 2 runs (16 atoms, 24 k-points, bands at 32 k-points): 6 to 13 s each on 16 vCPUs.", "Together these used 57 vCPU-minutes."]}}